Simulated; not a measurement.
{"formula": "Nd6Mg23C", "space_group": "Fm-3m", "property": "electric field gradients and quadrupole couplings", "method": {"name": "r²SCAN", "program": "our DFT code", "known_error": "In our tests on 74 crystals, 83 quadrupole couplings of various elements lay typically 10% from the measured ones, and within 25% four times in five, though small ones can be far off."}, "notes": ["The gradients are for atoms at rest. Vzz is the tensor's principal value of largest size. A coupling is the size of eQVzz/h, for the isotope's tabulated quadrupole moment Q (Stone, IAEA, INDC(NDS)-0833, 2021). A site's number counts its element's sites in the structure's order.", "In our tests on five metals of lanthanides with 4f in the core, each relaxed in both codes, our DFT code's and VASP's gradients at atoms other than the lanthanide and Pt differed by up to a quarter, and small ones and their asymmetries by more.", "Any hyperfine field from the 4f moments of Nd is left out.", "The remaining notes are on the crystal's structure and ground state.", "Nd is calculated as trivalent, with its 4f electrons held in the core, so their moment and levels are left out. Its PAW file is pslibrary's, regenerated with an added f projector that was set by agreement with VASP."], "values": {"sites": {"Nd": {"Vzz_1e21_V_per_m2": null}, "Mg1": {"Vzz_1e21_V_per_m2": 0.0}, "Mg2": {"Vzz_1e21_V_per_m2": -0.74, "asymmetry": 0.08, "Vzz_axis": "along ⟨110⟩", "isotope": "25Mg", "quadrupole_coupling_size_MHz": 3.56, "highest_NQR_line_MHz": 1.07}, "Mg3": {"Vzz_1e21_V_per_m2": -0.24, "asymmetry": 0.0, "Vzz_axis": "along ⟨111⟩ (towards a neighbouring Mg)", "isotope": "25Mg", "quadrupole_coupling_size_MHz": 1.14, "highest_NQR_line_MHz": 0.342}, "Mg4": {"Vzz_1e21_V_per_m2": -0.13, "asymmetry": 0.0, "Vzz_axis": "along ⟨111⟩", "isotope": "25Mg", "quadrupole_coupling_size_MHz": 0.648, "highest_NQR_line_MHz": 0.194}, "C": {"Vzz_1e21_V_per_m2": 0.0}}}, "structure": {"cell": {"a": 14.382}, "sites": [["Nd", "24e", 0.3168, 0, 0], ["Mg", "4a", 0, 0, 0], ["Mg", "24d", 0, 0.25, 0.25], ["Mg", "32f", 0.1206, 0.1206, 0.1206], ["Mg", "32f", 0.3284, 0.3284, 0.3284], ["C", "4b", 0.5, 0.5, 0.5]], "relaxed_in": "r²SCAN", "starting_structure": "a measured one from the Crystallography Open Database"}, "ground_state": {"method": "r²SCAN", "program": "our DFT code", "energy_above_hull_meV_per_atom": 0, "magnetic_order_without_4f_moments": "none"}, "notes_on_the_results": {"notes": ["In 10²¹ V/m², Vzz comes out as −4.19 (asymmetry 0.00) at Nd. That isn't given as a value, since the 4f electrons are frozen as a round shell, which leaves out their own gradient."]}, "run_times": {"this_property": ["Our DFT code, r²SCAN single point with electric field gradients (30 atoms, 5×5×5 k-mesh): 9 s on 16 vCPUs (AMD EPYC).", "Our DFT code, r²SCAN single point with electric field gradients (30 atoms, 4×4×4 k-mesh): 24 s on 4 vCPUs (AMD EPYC).", "Together these used 4.0 vCPU-minutes."]}}